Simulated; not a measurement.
{"formula": "La2Ni3PdP4", "space_group": "P-4m2", "property": "band gap", "method": {"name": "HSE06, without phonons or spin–orbit coupling", "program": "dft", "known_error": "In our tests HSE06 closed several narrow gaps, of up to 0.3 eV, and an optical one of 0.75 eV. A zero can also be false where the real crystal has a lower symmetry."}, "values": {"band_gap_eV": 0.0}, "structure": {"cell": {"a": 4.158, "c": 9.287}, "sites": [["La", "2g", 0, 0.5, 0.2568], ["Ni", "1a", 0, 0, 0], ["Ni", "2g", 0, 0.5, 0.6068], ["Pd", "1b", 0.5, 0.5, 0], ["P", "1c", 0.5, 0.5, 0.5], ["P", "1d", 0, 0, 0.5], ["P", "2g", 0, 0.5, 0.8623]], "relaxed_in": "r²SCAN", "starting_structure": "a calculated one from the Alexandria database"}, "ground_state": {"method": "r²SCAN", "program": "dft", "energy_above_hull_meV_per_atom": 20, "band_gap_eV": 0.0, "magnetic_order": "none"}, "run_times": {"this_property": ["HSE06 single point with band energies (10 atoms, 147 k-points, bands at 12 k-points): 37 s on 16 vCPUs (AMD EPYC)."]}}